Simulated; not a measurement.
{"formula": "MnPo2O6", "space_group": "P2_1/c", "property": "Bader charges", "method": {"name": "r²SCAN+U (U = 1.7 eV on Mn), with Bader's analysis of the density", "program": "our DFT code", "known_error": "In our tests on over 100 crystals, our DFT code's and VASP's mean charges of an element differed by 0.01 e in the median, and by about 0.3 e at most, in perchlorates, where our DFT code's match a calculation with all the electrons."}, "notes": ["A Bader charge is not an oxidation state: in a salt it's usually smaller, and in an alloy it also counts how the atoms share the space.", "Our own script averages the atoms' charges, and gives any maximum of the density on a bond between two like atoms of a non-metal or metalloid to those atoms.", "The values leave out spin–orbit coupling.", "The remaining notes are on the crystal's structure and ground state.", "Nearly all the compounds of Po from which the hull is built are copies of like elements' compounds, so a missing competing phase is likelier than usual.", "Without spin–orbit coupling, the gap in r²SCAN+U of a compound of Pb, Bi or Po can be far wider than the real one, as it is in PbTe and Bi₂Te₃.", "With spin–orbit coupling a gap in r²SCAN+U is usually too narrow, so it needn't be nearer the real one than the gap without.", "r²SCAN+U can choose the wrong magnetic order, or give one to a crystal that really has none."], "structure": {"cell": {"a": 5.212, "b": 6.484, "c": 8.975, "beta": 124.19}, "sites": [["Mn", "2a", 0, 0, 0], ["Po", "4e", 0.3011, 0.1315, 0.7805], ["O", "4e", 0.1436, 0.0688, 0.2389], ["O", "4e", 0.2543, 0.7402, 0.5851], ["O", "4e", 0.334, 0.147, 1.0231]], "relaxed_in": "r²SCAN+U (U = 1.7 eV on Mn)", "starting_structure": "a guess, made by putting other elements into another crystal's structure, with its cell estimated from like compounds, by learned potentials and a fit to DFT's volumes"}, "values": {"mean_charges_e": {"Mn": 1.99, "Po": 2.43, "O": -1.14}, "mean_basin_volumes_Å3": {"Mn": 6.4, "Po": 17.6, "O": 14.0}}, "ground_state": {"method": "r²SCAN+U", "program": "our DFT code", "energy_above_hull_meV_per_atom": 29, "magnetic_order": "ferromagnetic"}, "run_times": {"this_property": ["Our DFT code, r²SCAN+U single point with Bader charges (18 atoms, 160 k-points, spin-polarised): 21 s on 16 vCPUs (AMD EPYC)."]}}